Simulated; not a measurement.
{"formula": "NaCrAs2O7", "space_group": "C2", "property": "band gap", "method": {"name": "HSE06, without phonons or spin–orbit coupling", "program": "dft", "known_error": "In our tests on 44 magnetic insulators of 3d metals, HSE06 missed the measured gap, mostly an edge of absorption, by 0.7 eV on average, and was usually too wide."}, "notes": ["Whether the gap is direct is judged in the zone of the magnetic cell, which is twice as large as the crystal's primitive cell and folds its bands.", "Excitations within a partly filled d shell can absorb light far below this gap.", "The remaining notes are on the crystal's structure and ground state.", "r²SCAN+U can choose the wrong magnetic order, or give one to a crystal that really has none."], "values": {"band_gap_eV": 4.56, "gap_type": "indirect", "least_direct_gap_eV": 4.61, "sizes_of_the_largest_moments_within_atomic_spheres_μB": {"Cr": 2.47}}, "structure": {"cell": {"a": 6.835, "b": 8.417, "c": 4.682, "beta": 101.63}, "sites": [["Na", "2a", 0, 0, 0], ["Cr", "2a", 0, 0.6157, 0], ["As", "4c", 0.2174, 0.2776, 0.4149], ["O", "2b", 0, 0.1941, 0.5], ["O", "4c", 0.1194, 0.7903, 0.2673], ["O", "4c", 0.1711, 0.4527, 0.2522], ["O", "4c", 0.2291, 0.6329, 0.8028]], "relaxed_in": "r²SCAN+U (U = 1 eV on Cr)", "starting_structure": "a calculated one from the Open Quantum Materials Database"}, "ground_state": {"method": "r²SCAN+U", "program": "dft", "energy_above_hull_meV_per_atom": 5, "band_gap_eV": 3.03, "magnetic_order": "antiferromagnetic"}, "run_times": {"this_property": ["HSE06 single point with band energies (22 atoms, 30 k-points, bands at 5 k-points, spin-polarised): 2.1 min on 16 vCPUs (Intel Xeon)."]}}